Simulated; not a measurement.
{"formula": "La3Au2Ge2", "space_group": "C2/m", "property": "optical response and colour of a metal", "method": {"name": "r²SCAN", "program": "dft", "known_error": "In our tests on 21 metals, its reflectance near 633 nm missed the measured one by 4 percentage points in the median, but by 19 to 28 in copper, TiN and AuAl₂, and in an earlier test by 38 in VN."}, "notes": ["The spectrum is that of independent particles, without local fields or spin–orbit coupling. The free electrons' damping isn't calculated, but taken as 0.1 eV. The transitions between bands are smeared by 0.1 eV, and their lifetimes, which would smooth peaks and dips, are left out.", "A reflectance is a flat surface's at normal incidence, and the colour is that of its mirror reflection in daylight. They and ε are means over polarisations. The film is free-standing and has that mean ε, and the sunlight is AM1.5G. The sphere is far smaller than the wavelength, and a value for a range is a mean over photon energy.", "r²SCAN puts the filled d bands of Au too high, so any transitions from them begin too low, in a true metal by some tenths of an eV. r²SCAN misplaces the f levels of La, so the transitions from or to them are unreliable.", "The lowest plasmon is taken as the first energy at which ε₁ rises through zero with an ε₂ under 2, or under 5 if that zero is sharp. The strongest peak of energy loss can lie far higher. Over 8 eV ε₁ often grazes zero, so the plasmon can be many eV wide, and another zero could have counted. Its energy hasn't been tested against measurement."], "structure": {"cell": {"a": 11.286, "b": 4.583, "c": 7.571, "beta": 109.08}, "sites": [["La", "2a", 0, 0, 0], ["La", "4i", 0.1737, 0, 0.6423], ["Au", "4i", 0.3221, 0, 0.0742], ["Ge", "4i", 0.4557, 0, 0.6447]], "relaxed_in": "r²SCAN", "starting_structure": "a calculated one from the Alexandria database"}, "values": {"unscreened_plasma_energy_of_free_electrons_eV": 2.83, "least_unscreened_plasma_energy_over_polarisations_eV": 2.38, "polarisation_of_plasmon_and_onset": "in the direction in which the crystal conducts best", "lowest_plasmon_eV": 12.31, "interband_onset_eV": null, "reflectance_percent": {"450 nm": 43, "550 nm": 49, "633 nm": 49, "650 nm": 50}, "permittivity_at_633_nm": {"ε1": 2.0, "ε2": 17}, "interband_ε2": {"0.5 eV": 45, "0.75 eV": 32, "1 eV": 21, "1.25 eV": 19, "1.5 eV": 17, "2 eV": 17, "3 eV": 11, "5 eV": 8.6}, "colour_CIELAB": {"L*": 75, "a*": -1, "b*": 5, "C*": 5}, "sunlight_absorbed_by_an_opaque_piece_percent": 49, "daylight_through_a_10_nm_film_percent": 29, "width_of_hyperbolic_range_eV": 0.0, "absorption_of_a_small_sphere_in_water_um2_per_um3": {"400 to 700 nm": 18, "700 to 1350 nm": 6.8}, "mean_interband_ε2_from_800_to_2500_nm": 25}, "ground_state": {"method": "r²SCAN", "program": "dft", "energy_above_hull_meV_per_atom": 56, "magnetic_order": "none"}, "notes_on_the_results": {"notes": ["The free electrons' plasma energy is 2.83 eV (3.5 at 4° from c, 2.5 along b and 2.4 nearly perpendicular to the bc plane). The plasmon is given for light polarised in the direction in which the crystal conducts best. That polarisation's ε₁ first rises through zero at 1.12 eV, but with an ε₂ of 19 that is too damped to count as a plasmon. The lowest zero that is sharp, or has little loss, is the plasmon at 12.31 eV.", "For light polarised in the direction in which the crystal conducts best, the ε₂ of the transitions between bands is already over 1 at 0.3 eV, the lowest energy that is looked at, so no onset is given. A clear window, in which it stays under 1 just above the plasmon, is looked for only where the plasmon lies under 5 eV.", "At 633 nm, by axis, ε is −0.92 + 20i at 38° from a, 2.3 + 16i along b and 4.6 + 17i at 19° from c. Depending on the polarisation, the reflectance runs from 47 to 54%, a contrast of 7 points.", "The absorption of a small sphere of it in water has no strong, clear peak between 0.5 and 5 eV, but rises to 53 μm² per μm³ by 5 eV. The sphere's plasmon needs ε₁ near −3.5 and a small ε₂.", "From 4.23 eV to 5.42 eV, ε₁ is negative for one polarisation and positive for another, and that is the widest of several such stretches. But to count as hyperbolic it has to be larger in size than ε₂ in both, and no such range is 0.05 eV wide. Within that stretch it comes nearest at 4.96 eV, where ε is −0.95 + 9.6i at 26° from a and 0.71 + 7.2i along b."]}, "run_times": {"this_property": ["r²SCAN single point with independent-particle optics (7 atoms, 400 k-points, 200-point k-mesh for the optics, 139 bands, k·p interpolation between the k-points): 3.0 min on 4 vCPUs (AMD EPYC)."]}}